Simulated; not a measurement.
{"formula": "SmCr4Al8", "space_group": "I4/mmm", "property": "altermagnetism and spin splitting", "method": {"name": "r²SCAN", "program": "our DFT code", "known_error": "Its classing of a given order agreed with a second analysis for all 137 antiferromagnets in our tests, so it is as sure as the calculated order and structure."}, "notes": ["The class leaves out the moments of the 4f electrons that are held in the core, and so holds only while those have no order of their own.", "The remaining notes are on the crystal's structure and ground state.", "Sm is calculated as trivalent, with its 4f electrons held in the core, so their moment and levels are left out. Its PAW file is pslibrary's, regenerated with an added f projector that was set by agreement with VASP.", "r²SCAN can give a metal moments that are too large, or that the real one lacks, and can choose the wrong order."], "structure": {"cell": {"a": 9.058, "c": 5.201}, "sites": [["Sm", "2a", 0, 0, 0], ["Cr", "8f", 0.25, 0.25, 0.25], ["Al", "8i", 0.3497, 0, 0], ["Al", "8j", 0.2734, 0.5, 0]], "relaxed_in": "r²SCAN", "starting_structure": "a calculated one from the Materials Project"}, "values": {"is_altermagnet_without_4f_moments": false, "largest_spin_moment_within_a_sphere_without_4f_moments_μB": 2.94, "best_other_order_less_best_altermagnet_meV_per_magnetic_atom": -201}, "ground_state": {"method": "r²SCAN", "program": "our DFT code", "energy_above_hull_meV_per_atom": 0, "magnetic_order_without_4f_moments": "antiferromagnetic"}, "notes_on_the_results": {"notes": ["In the calculated order, spins are opposed in all of the Cr–Cr pairs at 2.60 Å. The real crystal's pattern can be another.", "It isn't an altermagnet, since a translation takes one spin's atoms to the other's, which makes the two spins' bands the same at every k-point. Of the orders that were searched, the best altermagnet lies 201 meV per Cr higher. That compares the best order of each sort on the structure and k-points of the search's rougher runs, and so leaves out what each gains by relaxing."]}}